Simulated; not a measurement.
{"formula": "NiI2", "space_group": "R-3m", "property": "relaxed structure and ground state", "method": {"name": "B3LYP", "program": "dft", "in_general": "The crystal is relaxed with density functional theory in a plane-wave PAW code, using B3LYP, a hybrid functional that was fitted to molecules, with a fifth of exact exchange, with spin. DFT starts from a learned potential's guess (PET-MAD or PET-OMat) where that lies near the starting structure, and from the starting structure too where the guess goes far. A few collinear magnetic orders are tried wherever a moment survives, and the relaxation keeps the starting symmetry unless such an order lowers it. All this is at 0 K, for perfectly ordered crystals, without zero-point energy, spin–orbit coupling, a Hubbard U or long-range dispersion forces. Here r²SCAN relaxes each crystal first and searches its magnetic orders. B3LYP then relaxes it again on a coarser k-mesh, and its energy is corrected to the usual mesh by the change that r²SCAN shows between the two. In HSE06, where we tested it, that leaves an error of about 2 meV per atom in an insulator, and up to 20 in a metal. Where both functionals give a crystal no moments and a gap of over 0.15 eV, and r²SCAN shows that the coarser mesh displaces its structure, that is corrected in the same way.", "caveats": ["Elemental Ni's magnetic order and energy are in doubt, since its d orbitals have several states. In our tests in HSE06, a ferromagnet of lower symmetry lay 0.05 eV per atom below the cubic one that was compared.", "Spin–orbit coupling, which is left out, may narrow this gap. In our tests on 207 iodides, pooled over methods from PBE and r²SCAN to hybrids and G₀W₀, it took 0.2 eV off the gap in the median, and up to 0.5."]}, "notes": ["Elemental Ni's magnetic order and energy are in doubt, since its d orbitals have several states. In our tests in HSE06, a ferromagnet of lower symmetry lay 0.05 eV per atom below the cubic one that was compared."], "caution": "Some of these results are doubtful; see the notes after them.", "structure": {"cell": {"a": 4.061, "c": 29.328}, "sites": [["Ni", "3a", 0, 0, 0], ["I", "6c", 0, 0, 0.2802]], "relaxed_in": "B3LYP", "starting_structure": "a calculated one from the Materials Project", "before_relaxation": {"space_group": "R-3m", "cell": {"a": 3.955, "c": 21.024}, "sites": [["Ni", "3a", 0, 0, 0], ["I", "6c", 0, 0, 0.2605]]}}, "values": {"volume_Å3_per_atom": 46.55, "density_g_per_cm3": 3.72, "formation_energy_eV_per_atom": -0.531, "band_gap_eV": 2.59, "least_direct_gap_eV": 2.63, "magnetic_order": "antiferromagnetic", "net_spin_moment_μB_per_formula_unit": 0.0, "largest_atomic_spin_moment_μB": 1.5}, "notes_on_the_results": {"notes": ["Relaxed NiI₂: space group R-3m, 3 atoms in the primitive cell, 46.55 Å³ per atom, 3.72 g/cm³", "Neighbours: Ni has 6 I at 2.81 Å [NiI₆ octahedron]. I has 3 Ni at 2.81 Å.", "The strongest bonds, judged by their lengths, form layers, and the shortest contact between those is I–I at 7.06 Å.", "Formation energy: −0.531 eV per atom, from ferromagnetic fcc Ni (space group Fm-3m) and solid I₂ (space group Cmce).", "Magnetism: antiferromagnetic, with no net moment. Spins are parallel out to 8.12 Å, and opposed in all of the Ni–Ni pairs at 10.05 Å and in none at 10.75 Å. The spins form alternating (001) layers, 9.8 Å apart. The moments within atomic spheres, whose radii are about 0.4 of each atom's shortest bond and so grow with it, are Ni ±1.50, I ±0.17 μB. r²SCAN searched the magnetic orders from six collinear starts, and its best with opposed spins was then relaxed in B3LYP, as were parallel spins. In B3LYP it lies 0.0 meV per Ni below them, give or take 12 on these k-meshes, which is too little to rank them. So that difference isn't given as the energy between orders. In r²SCAN itself, the best order with opposed spins lies 5.2 meV per Ni below parallel spins.", "r²SCAN had relaxed the crystal to 31.09 Å³ per atom.", "Band gap (B3LYP): 2.59 eV, indirect. The least direct gap is 2.63 eV. That is in the zone of the magnetic cell, which is twice as large as the crystal's primitive cell and folds its bands. Spin–orbit coupling, which is left out, may narrow this gap. In our tests on 207 iodides, pooled over methods from PBE and r²SCAN to hybrids and G₀W₀, it took 0.2 eV off the gap in the median, and up to 0.5. On this structure r²SCAN's gap is 1.34 eV, and its least direct gap is 1.44 eV."], "on_the_method": {"caveats": ["Its layers, chains or molecules are all but unbound in this functional, so its volume probably depends on where the relaxation stopped."]}}, "run_times": {"this_calculation": ["r²SCAN single point, 13 runs: from 4 s (3 atoms, 64 k-points, spin-polarised, light settings) to 52 s (6 atoms, 64 k-points, spin-polarised, light settings) on 4 vCPUs, summing to 2.7 min.", "r²SCAN relaxation, 3 runs (3 atoms, spin-polarised): from 28 s (500 k-points, 2 steps) to 45 s (100 k-points, 12 steps) on 4 vCPUs (Intel Xeon), summing to 1.8 min.", "r²SCAN relaxation (6 atoms, 256 k-points, spin-polarised, 8 steps): 79 s on 16 vCPUs (Intel Xeon).", "B3LYP single point, 4 runs (spin-polarised): from 62 s (3 atoms, 98 k-points) to 97 s (6 atoms, 49 k-points) on 16 vCPUs (AMD EPYC), summing to 5.3 min.", "PBEsol+U single point, 2 runs (spin-polarised): 3 s (6 atoms, 16 k-points) and 4 s (3 atoms, 32 k-points) on 4 vCPUs.", "B3LYP relaxation, 4 runs (spin-polarised): from 74 s (3 atoms, 49 k-points, 2 steps) to 29 min (6 atoms, 49 k-points, 19 steps) on 16 vCPUs (AMD EPYC), summing to 46 min.", "r²SCAN single point with band energies, 2 runs (6 atoms, 169 k-points, spin-polarised): 43 s (bands at 29 k-points) and 44 s (bands at 40 k-points) on 4 vCPUs (Intel Xeon).", "B3LYP single point with band energies (6 atoms, 25 k-points, bands at 3 k-points, spin-polarised): 58 s on 16 vCPUs (AMD EPYC).", "Together these used 15 vCPU-hours."]}}